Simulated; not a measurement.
{"formula": "Sc2MgZr4", "space_group": "Cmmm", "property": "Bader charges", "method": {"name": "r²SCAN, with Bader's analysis of an all-electron density by linearised augmented plane waves (LAPW), on the structure that was relaxed by PAW", "program": "The DFT code, after a first analysis in the DFT code", "known_error": "LAPW is used since a first analysis by PAW showed a very flat density between the atoms. There a small change of the density can create, remove or multiply the electrons outside the atoms, and the DFT code warns that even a small error or strain can change an atom's charge by over 1 e. We give no figure for LAPW's own error, and these values are for one functional, one volume and one k-mesh, and for its default basis. A larger basis can still change or remove a faint maximum."}, "notes": ["Sites are numbered by element in the order of the structure's list, and are given only where an element's atoms differ by 0.05 e or more.", "A Bader charge is not an oxidation state: in a salt it's usually smaller, and in an alloy it also counts how the atoms share the space.", "Our own script averages the atoms' charges, and gives any maximum of the density on a bond between two like atoms of a non-metal or metalloid to those atoms.", "Electrons between the atoms, as in an electride, count as an atom's unless the density has a maximum there."], "caution": "The crystal's structure or ground state is in some doubt; see the notes after the results.", "values": {"mean_charges_e": {"Sc": 0.62, "Mg": 1.11, "Zr": -0.57}, "charges_of_unlike_sites_e": {"Zr1": -0.64, "Zr2": -0.5}, "mean_basin_volumes_Å3": {"Sc": 20.8, "Mg": 10.3, "Zr": 28.7}, "electrons_outside_the_atoms_per_formula_unit": 0.07}, "structure": {"cell": {"a": 3.141, "b": 34.283, "c": 3.106}, "sites": [["Sc", "4i", 0, 0.2065, 0], ["Mg", "2c", 0.5, 0, 0.5], ["Zr", "4i", 0, 0.071, 0], ["Zr", "4j", 0, 0.3622, 0.5]], "relaxed_in": "r²SCAN", "starting_structure": "a calculated one from the Alexandria database"}, "ground_state": {"method": "r²SCAN", "program": "dft", "energy_above_hull_meV_per_atom": 117, "magnetic_order": "ferromagnetic", "kind_of_order_is_decided_in_this_method": false}, "notes_on_the_results": {"notes": ["The density has maxima away from the nuclei, whose 0.07 electrons per formula unit belong to no atom.", "Those maxima are faint: on the way to a nearby nucleus the density falls by at most 0.089%. The charges of a formula unit's atoms add up to the electrons outside the atoms, and so depend on them too.", "A run by PAW on the same build, with a cutoff of 700 eV, has 0.07 electrons per formula unit outside the atoms, and the same charges within 0.01 e.", "The LAPW run was spin-polarised, and its cell of 7 atoms ended with an absolute magnetisation of 0.87 μB, for the first analysis's 0.83. Its warning lost_moment compares with the moments that it began with.", "The remaining notes are on the crystal's structure and ground state.", "The magnetic order is undecided, since the lowest states are too close to rank with confidence. DFT often gives a metal weak moments that the real one lacks, so this one's may not be real."]}, "run_times": {"this_property": ["r²SCAN single point with Bader charges (7 atoms, 484 k-points, spin-polarised): 28 s on 16 vCPUs (AMD EPYC).", "r²SCAN all-electron LAPW single point with Bader charges (7 atoms, 484 k-points, spin-polarised): 5.7 min on 4 vCPUs (Intel Xeon).", "r²SCAN single point with Bader charges (7 atoms, 484 k-points, spin-polarised, 700 eV cutoff): 95 s on 4 vCPUs (Intel Xeon).", "Together these used 37 vCPU-minutes."]}}